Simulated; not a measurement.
{"formula": "RuZn2", "space_group": "I4_1/amd", "property": "plasma frequency and Fermi velocity", "method": {"name": "r²SCAN", "program": "The DFT code and BoltzTraP2 26.3.1", "known_error": "In our tests on 28 metals, its plasma frequencies missed the measured ones by 13% in the median and were mostly too high, most of all in the magnets Fe and FeSn, at 1.7 and 2.6 times the measured."}, "notes": ["BoltzTraP2 interpolated the bands from 335 irreducible k-points. The sums over the Fermi surface are at 300 K, without spin–orbit coupling. The plasma frequency is Drude's, unscreened. All electrons are taken to have one mean free path λ, which isn't calculated. Correlations that make electrons heavier are left out.", "These are the figures of the magnetic order that is given, and can change much with that order.", "The remaining notes are on the crystal's structure and ground state.", "r²SCAN can give a metal moments that are too large, or that the real one lacks, and can choose the wrong order."], "caution": "The crystal's structure or ground state is in some doubt; see the notes after the results.", "structure": {"origin_choice": 2, "cell": {"a": 3.734, "c": 23.539}, "sites": [["Ru", "8e", 0, 0.25, 0.2984], ["Zn", "8e", 0, 0.25, 0.1249], ["Zn", "8e", 0, 0.25, 0.7871]], "relaxed_in": "r²SCAN", "starting_structure": "a calculated one from the Alexandria database"}, "values": {"plasma_frequency_eV": 3.42, "rms_fermi_velocity_1e5_m_per_s": 4.02, "resistivity_times_mean_free_path_1e-16_ohm_m2": 21.5, "lowest_plasma_frequency_eV": 1.97, "highest_plasma_frequency_eV": 3.95, "resistivity_times_mean_free_path_along_best_axis_1e-16_ohm_m2": 16.4, "resistivity_times_mean_free_path_along_worst_axis_1e-16_ohm_m2": 57.4, "spin_polarisation_of_current_percent": 70}, "ground_state": {"method": "r²SCAN", "program": "dft", "energy_above_hull_meV_per_atom": 62, "magnetic_order": "ferromagnetic"}, "notes_on_the_results": {"notes": ["The plasma frequency is 3.95 eV in the ab plane and 1.97 along c, with a root mean square of 3.42.", "The resistivity times λ is 16.4 × 10⁻¹⁶ Ω m² in the ab plane and 57.4 along c, with a harmonic mean of 21.5.", "The mean plasma frequency is 3.16 eV for the majority spin and 1.32 eV for the minority spin, which add in squares. In these sums the two spins have 0.16 and 0.22 states per eV and atom, with root-mean-square velocities of 5.77 and 2.02 × 10⁵ m/s. With one relaxation time, the current's spin polarisation is 70%, in favour of the majority spin.", "The remaining notes are on the crystal's structure and ground state.", "The ground state leaves out spin–orbit coupling, which is strong on Ru, and can change or remove the moments, and with them the order and any gap."]}, "run_times": {"this_property": ["r²SCAN single point with band energies, 5 runs (12 atoms, 675 k-points, spin-polarised): from 21 s (bands at 63 k-points) to 63 s (bands at 320 k-points) on 16 vCPUs, summing to 3.7 min.", "BoltzTraP2, band interpolation and Boltzmann transport, 3 runs (12 atoms): from 7 s (16 bands, 63 irreducible k-points) to 9 s (16 bands, 335 irreducible k-points) on 4 vCPUs (Intel Xeon), summing to 23 s.", "Together these used 61 vCPU-minutes."]}}